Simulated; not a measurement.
{"formula": "TlCuOsCl6", "space_group": "C2", "property": "band gap", "method": {"name": "HSE06, without phonons or spin–orbit coupling", "program": "dft", "known_error": "In our tests on 44 magnetic insulators of 3d metals, HSE06 missed the measured gap, mostly an edge of absorption, by 0.7 eV on average, and was usually too wide."}, "notes": ["The least direct gap is taken within one spin.", "Spin–orbit coupling, which is left out, may narrow or close this gap.", "In our tests on 202 insulators with thallium, it took 0.15 eV off the gap in the median, and up to 1.0.", "HSE06's band edges were sought on its k-mesh, at points where the ground state's bands lie at or near their edges, and where its own levels pointed to a narrower gap. So a place that symmetry doesn't fix is usually taken from those bands, and is only rough.", "HSE06 with spin–orbit coupling isn't set up here for magnets.", "Coordinates of k are in the reciprocal axes of the conventional cell.", "The remaining notes are on the crystal's structure and ground state.", "r²SCAN binds monovalent Cu in halides too weakly against divalent Cu and the metal, by 0.3 to 0.5 eV for each Cu atom in our tests against measurement. So it makes the real CuCl, CuBr and CuI unstable, and halides with less Cu too stable.", "The magnetic orders were compared without spin–orbit coupling, which is strong on Os, and can change which is lowest.", "r²SCAN+rVV10 can choose the wrong magnetic order, or give one to a crystal that really has none."], "caution": "The crystal's structure or ground state is in some doubt; see the notes after the results.", "values": {"band_gap_eV": 0.88, "gap_type": "indirect", "valence_top_at": "near k = (0.37, 0, 0.1)", "conduction_bottom_at": "Γ", "least_direct_gap_eV": 0.96, "least_direct_gap_at": "near k = (0.32, 0.31, 0.04)", "band_gap_with_spin_orbit_eV": null}, "structure": {"cell": {"a": 6.453, "b": 10.503, "c": 6.941, "beta": 92.59}, "sites": [["Tl", "2a", 0, 0, 0], ["Cu", "2b", 0, 0.6884, 0.5], ["Os", "2b", 0, 0.3484, 0.5], ["Cl", "4c", 0.1335, 0.5182, 0.6957], ["Cl", "4c", 0.159, 0.203, 0.7099], ["Cl", "4c", 0.1961, 0.841, 0.6729]], "relaxed_in": "r²SCAN+rVV10", "starting_structure": "a calculated one from the Alexandria database"}, "ground_state": {"method": "r²SCAN+rVV10", "program": "dft", "energy_above_hull_meV_per_atom": 85, "band_gap_eV": 0.19, "band_gap_with_spin_orbit_eV": 0.0, "magnetic_order": "ferromagnetic"}, "notes_on_the_results": {"notes": ["Both edges belong to the minority spin.", "The remaining notes are on the crystal's structure and ground state.", "The crystal's relaxation began in space group P312 with 9 atoms in the primitive cell, and didn't keep that symmetry."]}, "run_times": {"this_property": ["HSE06 single point with band energies, 4 runs (9 atoms, 32 k-points, spin-polarised): from 36 s (bands at 5 k-points) to 61 s (bands at 15 k-points) on 16 vCPUs (Intel Xeon), summing to 3.1 min.", "PBEsol+U single point, 4 runs (9 atoms, 12 k-points, spin-polarised): 9 to 18 s each on 4 vCPUs (Intel Xeon), summing to 55 s.", "PBEsol+U search for the lowest filling of the orbitals (9 atoms, 12 k-points, spin-polarised, light settings): 87 s on 4 vCPUs (Intel Xeon).", "Together these used 59 vCPU-minutes."]}}